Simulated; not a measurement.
{"formula": "La3Ir2Pd2Si4", "space_group": "Immm", "property": "plasma frequency and Fermi velocity", "method": {"name": "r²SCAN", "program": "The DFT code and BoltzTraP2 26.3.1", "known_error": "In our tests on 28 metals, its plasma frequencies missed the measured ones by 13% in the median and were mostly too high, most of all in the magnets Fe and FeSn, at 1.7 and 2.6 times the measured."}, "notes": ["BoltzTraP2 interpolated the bands from 410 irreducible k-points. The sums over the Fermi surface are at 300 K, without spin–orbit coupling. The plasma frequency is Drude's, unscreened. All electrons are taken to have one mean free path λ, which isn't calculated. Correlations that make electrons heavier are left out."], "values": {"plasma_frequency_eV": 2.79, "rms_fermi_velocity_1e5_m_per_s": 3.05, "resistivity_times_mean_free_path_1e-16_ohm_m2": 22.1, "lowest_plasma_frequency_eV": 2.5, "highest_plasma_frequency_eV": 3.25, "resistivity_times_mean_free_path_along_best_axis_1e-16_ohm_m2": 15.4, "resistivity_times_mean_free_path_along_worst_axis_1e-16_ohm_m2": 29.2}, "structure": {"cell": {"a": 4.161, "b": 4.208, "c": 25.073}, "sites": [["La", "2a", 0, 0, 0], ["La", "4j", 0.5, 0, 0.3534], ["Ir", "4i", 0, 0, 0.2495], ["Pd", "4j", 0.5, 0, 0.1005], ["Si", "4i", 0, 0, 0.4523], ["Si", "4j", 0.5, 0, 0.2003]], "relaxed_in": "r²SCAN", "starting_structure": "a calculated one from the Open Quantum Materials Database"}, "ground_state": {"method": "r²SCAN", "program": "dft", "energy_above_hull_meV_per_atom": 0, "magnetic_order": "none"}, "notes_on_the_results": {"notes": ["The plasma frequency is 3.25 eV along a, 2.54 along c and 2.50 along b, with a root mean square of 2.79. On their own k-mesh, these sums have 0.64 states per eV and atom at the Fermi level.", "The resistivity times λ is 15.4 × 10⁻¹⁶ Ω m² along a, 27.1 along b and 29.2 along c, with a harmonic mean of 22.1."]}, "run_times": {"this_property": ["r²SCAN single point with band energies, 5 runs (11 atoms, 200 k-points): from 11 s (bands at 75 k-points) to 26 s (bands at 320 k-points) on 16 vCPUs (AMD EPYC), summing to 96 s.", "BoltzTraP2, band interpolation and Boltzmann transport, 3 runs (11 atoms, 8 bands): from 2 s (75 irreducible k-points) to 5 s (410 irreducible k-points) on 4 vCPUs (AMD EPYC), summing to 11 s.", "Together these used 26 vCPU-minutes."]}}